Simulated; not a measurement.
{"formula": "InGa3", "space_group": "Cmcm", "property": "electric field gradients and quadrupole couplings", "method": {"name": "r²SCAN", "program": "dft", "known_error": "In our tests on 74 crystals, 83 quadrupole couplings of various elements lay typically 10% from the measured ones, and within 25% four times in five, though small ones can be far off."}, "notes": ["The gradients are for atoms at rest. Vzz is the tensor's principal value of largest size. A coupling is the size of eQVzz/h, for the isotope's tabulated quadrupole moment Q (Stone, IAEA, INDC(NDS)-0833, 2021). A site's number counts its element's sites in the structure's order.", "Spin–orbit coupling is left out, which can move the gradients at and beside In. In our tests it moved some heavy elements' by next to nothing, and Bi's in Bi₂Se₃ by over half."], "caution": "Some of these results are doubtful; see the notes after them.", "values": {"sites": {"In": {"Vzz_1e21_V_per_m2": 3.92, "asymmetry": 0.63, "isotope": "115In", "quadrupole_coupling_size_MHz": 73.3, "highest_NQR_line_MHz": 11.8}, "Ga1": {"Vzz_1e21_V_per_m2": 1.54, "asymmetry": 0.61, "Vzz_axis": "along a", "isotope": "69Ga", "quadrupole_coupling_size_MHz": 6.38, "highest_NQR_line_MHz": 3.38}, "Ga2": {"Vzz_1e21_V_per_m2": 2.45, "asymmetry": 0.81, "Vzz_axis": "along a", "isotope": "69Ga", "quadrupole_coupling_size_MHz": 10.1, "highest_NQR_line_MHz": 5.59}}}, "structure": {"cell": {"a": 4.443, "b": 11.144, "c": 6.585}, "sites": [["In", "4c", 0, 0.0592, 0.25], ["Ga", "4c", 0, 0.7799, 0.25], ["Ga", "8f", 0, 0.3803, 0.0463]], "relaxed_in": "r²SCAN", "starting_structure": "a calculated one from the Alexandria database"}, "ground_state": {"method": "r²SCAN", "program": "dft", "energy_above_hull_meV_per_atom": 75, "magnetic_order": "none"}, "notes_on_the_results": {"notes": ["At Ga1, a coarser mesh of k-points changes the gradient by 7%.", "By Löwdin's projections, Ga1's p orbital along the axis of Vzz holds 0.61 electrons, and the two across it 0.65 each on average; Ga2's p orbital along the axis of Vzz holds 0.63 electrons, and the two across it 0.65 each on average. These counts move charge from anions to cations, so they compare only between sites with like neighbours, and to about 0.03 electron. In our tests an imbalance of under 0.2 electron followed the gradient poorly.", "At In, a coarser mesh of k-points may change the gradient by up to a quarter, or by 0.04 × 10²¹ V/m² where it is small.", "Where the asymmetry is near 1, Vzz's sign and axis say little."]}, "run_times": {"this_property": ["r²SCAN single point with electric field gradients, 2 runs (8 atoms): 12 s (1,120 k-points) and 20 s (2,520 k-points) on 16 vCPUs (AMD EPYC).", "r²SCAN single point (8 atoms, 600 k-points): 36 s on 4 vCPUs (AMD EPYC).", "Together these used 11 vCPU-minutes."]}}